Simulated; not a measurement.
{"formula": "Cd2MnI6", "space_group": "P-31m", "property": "refractive index and optical absorption", "method": {"name": "r²SCAN+U+rVV10 by independent particles, moved to HSE06's gap, without excitons, local fields, phonons or spin–orbit coupling", "program": "dft", "known_error": "We have no test on magnets, and in our tests on 54 other crystals with direct gaps over 1.2 eV, it missed the refractive index measured below the gap by 3% on average."}, "notes": ["In a magnet one shift for all transitions is crude, and those within an ion's own shell, which colour many such crystals, are missing. Local fields would lower the index and the absorption most for light polarised perpendicular to its layers. In our tests on four layered semiconductors, that index less the one within the layers was 0.2 to 0.6 too high, so a large birefringence may be half the real one, and a small one many times too small or of the wrong sign. If p, d or f levels of I form a band edge, spin–orbit coupling mixes them, which can brighten a weak or forbidden transition, though not one that parity forbids.", "Spin–orbit coupling, which is left out, narrows the band gap by an estimated 0.19 eV, and may move the onsets by as much.", "The onsets share the error of HSE06's gap. We have no test on such magnets, and in our tests on 44 magnetic insulators of 3d metals HSE06 missed the measured gap by 0.7 eV on average.", "The remaining notes are on the crystal's structure and ground state.", "In our tests on five chlorides and bromides, the gap in r²SCAN with a U was up to 1.5 eV too narrow.", "With spin–orbit coupling a gap in r²SCAN+U+rVV10 is usually too narrow, so it needn't be nearer the real one than the gap without.", "r²SCAN+U+rVV10 can choose the wrong magnetic order, or give one to a crystal that really has none."], "caution": "The crystal's structure or ground state is in some doubt; see the notes after the results.", "structure": {"cell": {"a": 7.299, "c": 6.882}, "sites": [["Cd", "2c", "1/3", "2/3", 0], ["Mn", "1a", 0, 0, 0], ["I", "6k", 0.3264, 0, 0.2473]], "relaxed_in": "r²SCAN+U+rVV10 (U = 1.7 eV on Mn)", "starting_structure": "a calculated one, made by putting other elements into a structure from the Materials Project or the Crystallography Open Database and relaxing it with the learned potential PET-OMat"}, "values": {"refractive_index_at_long_wavelengths": 2.22, "electronic_permittivity": 4.91, "refractive_index_at_589_nm": 2.32, "refractive_index_at_589_nm_by_polarisation": {"across c": 2.34, "along c": 2.29}, "birefringence_at_long_wavelengths": 0.042, "birefringence_at_589_nm": 0.05, "abbe_number": 16, "onset_of_direct_absorption_at_1_per_μm_eV": 3.56, "onset_above_band_gap_eV": 0.37, "onset_of_direct_absorption_at_10_per_μm_eV": 3.91, "direct_absorption_at_589_nm_per_μm": 0, "efficiency_of_an_ideal_solar_cell_0.5_μm_thick_by_direct_absorption_percent": 1.1}, "ground_state": {"method": "r²SCAN+U+rVV10", "program": "dft", "energy_above_hull_meV_per_atom": 2, "magnetic_order": "antiferromagnetic"}, "notes_on_the_results": {"notes": ["Every transition is moved up by 0.54 eV, which makes the least direct gap 3.28 eV, as in HSE06. The band gap in HSE06 is 3.20 eV, and without phonons nothing is absorbed between the two.", "The transition across r²SCAN+U+rVV10's least direct gap is forbidden or nearly so: its Kane energy 2|p|²/m is under 0.01 eV. The first transition at that point whose mean Kane energy is 1 eV or more lies 1.22 eV higher.", "The polarisations' onsets lie close together: their spread, from where one reaches 1 per μm to where all do, is 0.03 eV.", "Up to 10 eV, the mean ε₂, smoothed by 0.1 eV, has peaks of 6.0 at 4.9 eV and 8.8 at 6.7 eV.", "Sunlight (AM1.5G) offers 1.1 mA/cm² above the band gap of 3.20 eV, of which a film 500 nm thick on a mirror, with no reflection at its front, absorbs 0.4 by direct transitions. With only the radiative loss of a perfect absorber with that gap, a film's efficiency would be 1.1%.", "The remaining notes are on the crystal's structure and ground state.", "The ground state's band edges weren't searched for again with spin–orbit coupling, so its gap with that may be too wide."]}, "run_times": {"this_property": ["HSE06 single point with band energies (18 atoms, 12 k-points, bands at 12 k-points, spin-polarised): 2.4 min on 32 vCPUs (Intel Xeon).", "r²SCAN+U+rVV10 single point with independent-particle optics (18 atoms, 96 k-points, 275 bands, k·p interpolation between the k-points, spin-polarised): 5.7 min on 16 vCPUs (Intel Xeon).", "r²SCAN+U+rVV10 single point with independent-particle optics (18 atoms, 96 k-points, 1 k-point for the optics, 54 empty bands, spin-polarised): 2.0 min on 16 vCPUs (Intel Xeon).", "Together these used 3.3 vCPU-hours."]}}